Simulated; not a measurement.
{"formula": "AgMg2InSe4", "space_group": "I-42m", "property": "band gap", "method": {"name": "HSE06, without phonons or spin–orbit coupling, but for the values that name the coupling", "program": "dft", "known_error": "In our tests on 80 compounds of Cu or Ag, HSE06 missed the measured gap by 0.35 eV on average, and was usually too narrow."}, "values": {"band_gap_eV": 2.21, "gap_type": "direct", "valence_top_at": "Γ", "conduction_bottom_at": "Γ", "least_direct_gap_eV": 2.21, "band_gap_with_spin_orbit_eV": 2.13}, "structure": {"cell": {"a": 6.045, "c": 11.727}, "sites": [["Ag", "2a", 0, 0, 0], ["Mg", "4d", 0, 0.5, 0.25], ["In", "2b", 0, 0, 0.5], ["Se", "8i", 0.2457, 0.2457, 0.3709]], "relaxed_in": "r²SCAN+rVV10", "starting_structure": "a calculated one from the Alexandria database"}, "ground_state": {"method": "r²SCAN+rVV10", "program": "dft", "energy_above_hull_meV_per_atom": 17, "band_gap_eV": 1.69, "magnetic_order": "none"}, "notes_on_the_results": {"notes": ["The gap with spin–orbit coupling is HSE06's, less the 0.08 eV that the coupling takes from the gap in r²SCAN on this structure."]}, "run_times": {"this_property": ["HSE06 single point (8 atoms, 75 k-points): 21 s on 16 vCPUs (AMD EPYC).", "r²SCAN single point, 2 runs (8 atoms): 5 s (75 k-points) and 12 s (200 k-points) on 4 vCPUs (AMD EPYC).", "r²SCAN single point with band energies, 2 runs (8 atoms, 75 k-points): 6 s (bands at 3 k-points) and 17 s (bands at 49 k-points) on 4 vCPUs (AMD EPYC).", "r²SCAN+SOC single point with band energies (8 atoms, 75 k-points, with a search for the band edges): 40 s on 16 vCPUs (AMD EPYC).", "Together these used 19 vCPU-minutes.", "Of these, the runs added for a study of the band edges with spin–orbit coupling used 13 vCPU-minutes."]}}